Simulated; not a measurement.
{"formula": "Sr3Pb(CO3)4", "space_group": "R32", "property": "electric field gradients and quadrupole couplings", "method": {"name": "r²SCAN", "program": "dft", "known_error": "In our tests on 74 crystals, 83 quadrupole couplings of various elements lay typically 10% from the measured ones, and within 25% four times in five, though small ones can be far off."}, "notes": ["The gradients are for atoms at rest. Vzz is the tensor's principal value of largest size. A coupling is the size of eQVzz/h, for the isotope's tabulated quadrupole moment Q (Stone, IAEA, INDC(NDS)-0833, 2021). A site's number counts its element's sites in the structure's order.", "Spin–orbit coupling is left out, which can move the gradients at and beside Pb. In our tests it moved some heavy elements' by next to nothing, and Bi's in Bi₂Se₃ by over half.", "We haven't compared a gradient at Pb with measurement, so the known error doesn't cover it.", "The remaining notes are on the crystal's structure and ground state.", "The gap in r²SCAN is typically 20 to 30% too narrow, by our tests.", "With spin–orbit coupling a gap in r²SCAN is usually too narrow, so it needn't be nearer the real one than the gap without."], "caution": "Some of these results are doubtful; see the notes after them.", "structure": {"cell": {"a": 10.486, "c": 9.296}, "sites": [["Sr", "9d", 0.5193, 0, 0], ["Pb", "3a", 0, 0, 0], ["C", "3b", 0, 0, 0.5], ["C", "9e", 0.4793, 0, 0.5], ["O", "9e", 0.6013, 0, 0.5], ["O", "9e", 0.8774, 0, 0.5], ["O", "18f", 0.0225, 0.2105, 0.8336]], "relaxed_in": "r²SCAN", "starting_structure": "a calculated one from the Alexandria database"}, "values": {"sites": {"Sr": {"Vzz_1e21_V_per_m2": -4.36, "asymmetry": 0.25, "isotope": "87Sr", "quadrupole_coupling_size_MHz": 32.1, "highest_NQR_line_MHz": 5.33}, "Pb": {"Vzz_1e21_V_per_m2": -6.85, "asymmetry": 0.0}, "C1": {"Vzz_1e21_V_per_m2": 3.2, "asymmetry": 0.0}, "C2": {"Vzz_1e21_V_per_m2": 3.05, "asymmetry": 0.07}, "O1": {"Vzz_1e21_V_per_m2": -12.1, "asymmetry": 0.96, "Vzz_axis": "at right angles to c", "isotope": "17O", "quadrupole_coupling_size_MHz": 7.48, "highest_NQR_line_MHz": 1.99}, "O2": {"Vzz_1e21_V_per_m2": -12.0, "asymmetry": 1.0, "isotope": "17O", "quadrupole_coupling_size_MHz": 7.42, "highest_NQR_line_MHz": 1.97}, "O3": {"Vzz_1e21_V_per_m2": 12.0, "asymmetry": 0.9, "Vzz_axis": "at right angles to c (towards a neighbouring C)", "isotope": "17O", "quadrupole_coupling_size_MHz": 7.42, "highest_NQR_line_MHz": 1.99}}}, "ground_state": {"method": "r²SCAN", "program": "dft", "energy_above_hull_meV_per_atom": 59, "magnetic_order": "none"}, "notes_on_the_results": {"notes": ["By Löwdin's projections, O1's p orbital along the axis of Vzz holds 1.82 electrons, and the two across it 1.53 each on average; O2's p orbital along the axis of Vzz holds 1.82 electrons, and the two across it 1.53 each on average; O3's p orbital along the axis of Vzz holds 1.42 electrons, and the two across it 1.72 each on average. These counts move charge from anions to cations, so they compare only between sites with like neighbours, and to about 0.03 electron. In our tests such counts followed large changes of a gradient, but not always those of about 10%.", "Where the asymmetry is near 1, Vzz's sign and axis say little."]}, "run_times": {"this_property": ["r²SCAN single point with electric field gradients (20 atoms, 144 k-points): 30 s on 4 vCPUs (Intel Xeon).", "r²SCAN single point (20 atoms, 144 k-points): 42 s on 4 vCPUs (Intel Xeon).", "Together these used 4.8 vCPU-minutes."]}}